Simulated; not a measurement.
{"material": "amorphous SiO₂/largely crystalline HfO₂ with an oxide layer of 75% Mo and 25% Ge", "family": "dipole layers between amorphous silica and largely crystalline hafnia", "design": {"dopant": "Ge", "codopant": "Mo", "share": 75}, "added_cations_1e14_per_cm2": {"Ge": 1.81, "Mo": 5.44}, "method": "Learned potentials made this structure. NEP89 quenched the two films, and PET-MAD relaxed them, and then, with every mass set to 25 u, melted the middle of the stack at 5000 K, held it at 3200 K for 4.5 ps, cooled it to 1400 K in 9 ps and then to 100 K, and relaxed it. r²SCAN at 500 eV (PAW, Γ point, dipole correction) then relaxed it for up to 12 steps, towards 0.12 eV/Å. Atoms tagged 0 stayed where the potentials put them, and those tagged 2 moved as one body. The undoped stacks' and crystalline oxides' values were calculated beforehand in the DFT code, with the same PAW files. A threshold shift is the vacuum step of a blank, which is the same stack with a layer of HfO₂, less this stack's.", "check_against_measurements": "This method missed its check: for six elements, differences between mean shifts were 0.32 V off, where 0.25 was allowed and predicting no change gives 0.44. That supports a large change's direction, and not its size. The other quantities are unchecked. No measured shift was compared for Ge. No measured shift was compared for Mo.", "limits": "There is no silicon channel, gate metal or fixed charge, and the layer was put at the interface by hand. The potentials have no explicit long-range electrostatics. PET-MAD's energies favour large dipoles more than r²SCAN's do, so it probably exaggerates differences between layers. The slab's free faces can set its gap. The melt's height is fixed by an assumed volume for each oxide, which the added thickness mostly repeats.", "note": "This is one small glass. Its step scatters from glass to glass by 0.6 to 1.2 V, depending on the layer, so only the mean of many is a prediction. A state's shares are as the DFT code divides it among the atoms, and another division would give other shares.", "zero_of_the_shifts": "The blank only adds HfO₂ to HfO₂, which should shift nothing, yet its vacuum step lies 0.26 ± 0.05 V from that of the stack with no layer, for an unknown cause. So the zero of these shifts is unsure by about that much, and those from the blank were mostly more negative than the measured ones. This layer's mean shift is negative from the blank and positive from the stack with no layer, so the calculation doesn't show which way it moves a threshold.", "threshold_shift_of_all_cells_V": {"mean": -0.179, "standard_error": 0.084, "cells": 123, "mean_from_the_stack_with_no_layer": 0.086}, "r2SCAN": {"vacuum_step_hafnia_less_silica_eV": -0.616, "slab_gap_eV": 1.16, "highest_filled_state_shares": {"Si": 0.0, "O": 0.96, "Hf": 0.04, "Mo": 0.0, "Ge": 0.0}, "lowest_empty_state_shares": {"Si": 0.0, "O": 0.38, "Hf": 0.02, "Mo": 0.59, "Ge": 0.0}, "threshold_shift_V": -0.651, "largest_force_left_eV_per_angstrom": 0.103, "dopants": {"Ge": {"effective_coordination_number": 4.04, "oxygen_bond_angstrom": 1.78, "share_of_its_oxygens_on_Si": 0.11, "share_of_its_oxygens_on_Hf": 0.67}, "Mo": {"effective_coordination_number": 4.27, "oxygen_bond_angstrom": 1.813, "share_of_its_oxygens_on_Si": 0.08, "share_of_its_oxygens_on_Hf": 0.48}}, "Si_O_Si_bridges": 46, "oxygens_on_one_Si": 4, "O_O_bonds": 0}, "structure_from_the_learned_potentials": {"cell_angstrom": [10.5, 10.5, 30.0], "elements": "Si O Si O O O O O O Si O O Si O O O Si O O O Si O O O Si O O O O O Si O Si Si Si Si Si Si O O O O O Si Si O O O Si O O Si O Si Si O O Si O Si O O O O Si O O O O O Si O O O O Hf O O O O Hf O O Hf O Hf Hf O O O O O Hf O Hf O Hf O Hf Hf Hf O Hf O Hf O Hf O Hf O O Hf O O Hf O Hf O O O O O O Hf Hf Hf Hf O O O O Hf O O O O O O O O O Hf O O O Mo O O Mo Mo O Mo O O O O O O Ge O O O O O O O Ge Mo O O Mo O O O", "tags": "110101100111101110000000111110101111000111001001001010011001101110010001122221121222121211112112111212122211222112112211121112211222222211112212111111111111111111111111111111", "positions_angstrom": [[9.118, 3.473, 12.427], [8.901, 1.878, 12.28], [9.562, 9.841, 6.302], [10.238, 7.963, 11.941], [8.583, 8.67, 5.694], [0.111, 3.834, 11.899], [1.839, 1.782, 11.686], [3.155, 3.699, 7.857], [9.185, 4.072, 5.597], [3.75, 5.552, 11.251], [2.432, 0.218, 9.672], [0.231, 10.249, 10.956], [7.704, 7.562, 9.437], [2.905, 9.26, 7.59], [3.89, 8.594, 10.008], [6.084, 3.681, 9.751], [2.631, 9.181, 9.168], [1.441, 1.63, 7.293], [7.373, 2.01, 5.776], [2.531, 6.176, 7.307], [7.741, 3.559, 6.228], [5.068, 5.57, 7.587], [2.299, 7.861, 5.366], [6.284, 1.317, 8.048], [1.777, 0.273, 11.164], [1.33, 3.176, 9.615], [9.185, 8.206, 9.658], [5.374, 5.358, 11.496], [7.621, 10.087, 11.833], [8.574, 0.166, 7.319], [6.748, 8.731, 11.916], [7.752, 3.458, 7.884], [3.776, 8.528, 11.644], [6.907, 2.529, 8.957], [6.72, 4.862, 10.694], [7.547, 1.188, 11.728], [7.122, 0.737, 6.792], [2.515, 6.272, 5.689], [0.587, 4.054, 7.312], [10.061, 6.493, 13.897], [6.244, 1.602, 12.667], [3.499, 5.686, 9.666], [2.121, 0.061, 5.388], [1.067, 1.28, 5.724], [9.263, 7.83, 13.229], [4.037, 5.784, 5.212], [10.129, 0.573, 5.389], [1.305, 8.311, 9.644], [3.575, 5.255, 8.141], [0.416, 9.106, 6.814], [7.904, 4.289, 11.684], [7.108, 8.424, 6.393], [2.573, 0.235, 16.445], [5.492, 5.781, 6.026], [1.964, 9.177, 6.264], [6.62, 8.239, 10.401], [5.2, 8.871, 12.391], [1.657, 3.068, 8.029], [7.347, 8.009, 7.952], [1.518, 3.306, 11.228], [7.502, 5.974, 9.774], [6.373, 9.893, 6.233], [3.367, 6.968, 11.986], [2.732, 4.328, 11.674], [10.47, 8.687, 10.517], [0.985, 2.749, 5.015], [1.237, 5.369, 5.141], [7.528, 1.668, 10.183], [6.233, 7.219, 5.76], [6.572, 4.59, 5.7], [0.334, 4.105, 5.712], [7.704, 7.712, 12.78], [3.352, 4.356, 18.196], [2.354, 8.22, 23.165], [0.591, 3.286, 24.98], [4.103, 7.106, 23.452], [5.849, 5.7, 22.966], [6.093, 9.443, 20.292], [7.577, 6.995, 21.352], [7.607, 0.48, 24.917], [4.684, 8.058, 19.527], [4.099, 3.29, 24.978], [0.598, 0.478, 24.923], [4.097, 1.855, 23.453], [7.189, 0.918, 18.988], [0.603, 7.103, 23.458], [9.09, 5.934, 20.877], [7.595, 3.289, 24.976], [0.842, 2.962, 16.618], [7.525, 4.458, 20.846], [9.127, 7.293, 19.143], [9.249, 4.726, 19.067], [9.345, 4.439, 24.553], [5.643, 3.162, 19.53], [5.596, 5.176, 20.858], [2.341, 0.443, 22.968], [4.319, 10.071, 16.941], [6.339, 2.708, 15.278], [5.248, 0.817, 19.804], [2.345, 4.438, 24.553], [2.293, 5.945, 20.843], [5.847, 2.971, 23.158], [7.812, 9.535, 19.098], [4.096, 5.73, 24.919], [0.593, 1.853, 23.451], [4.109, 8.538, 24.98], [4.983, 3.401, 17.488], [7.735, 6.731, 17.086], [5.848, 4.44, 24.547], [7.603, 8.539, 24.978], [5.854, 8.223, 23.156], [2.94, 6.087, 17.412], [0.597, 1.721, 21.381], [9.346, 5.699, 22.972], [2.414, 2.663, 20.829], [8.729, 9.746, 17.245], [9.356, 9.691, 24.549], [9.356, 8.221, 23.165], [3.588, 2.821, 16.036], [4.205, 6.973, 21.292], [0.499, 6.764, 21.311], [0.608, 8.536, 24.985], [5.634, 6.282, 19.192], [0.553, 3.458, 18.555], [7.741, 3.053, 19.38], [7.598, 1.855, 23.447], [5.856, 9.688, 24.548], [4.92, 5.554, 16.62], [0.846, 5.57, 17.972], [5.85, 0.446, 22.966], [7.594, 5.732, 24.925], [7.603, 7.106, 23.452], [4.1, 0.48, 24.922], [2.344, 2.967, 23.168], [9.352, 0.446, 22.962], [2.339, 5.695, 22.97], [9.353, 9.987, 20.246], [4.07, 7.885, 17.196], [4.078, 1.622, 21.234], [1.878, 2.068, 14.135], [0.597, 5.728, 24.93], [2.354, 9.689, 24.554], [2.771, 7.045, 19.206], [9.345, 2.973, 23.16], [7.02, 5.256, 15.088], [9.077, 0.268, 15.808], [9.546, 8.787, 14.503], [1.742, 8.615, 14.539], [0.708, 7.409, 15.068], [9.584, 6.25, 17.735], [6.006, 7.822, 15.208], [2.068, 1.907, 15.786], [8.689, 1.884, 16.35], [8.894, 3.656, 14.052], [7.767, 0.27, 14.483], [6.181, 8.683, 17.881], [3.935, 9.918, 19.035], [5.114, 0.158, 15.199], [9.509, 1.077, 20.9], [1.98, 2.16, 19.031], [9.626, 2.175, 19.283], [3.706, 4.374, 21.017], [2.655, 9.669, 12.042], [9.251, 4.835, 16.495], [1.179, 4.302, 20.378], [4.893, 1.358, 17.805], [6.241, 1.179, 14.394], [6.009, 7.092, 16.712], [7.954, 1.868, 21.246], [7.084, 3.739, 17.471], [7.871, 3.905, 15.594], [10.442, 7.618, 16.754], [0.256, 0.491, 15.504], [1.901, 6.16, 15.616]]}, "structure_after_r2SCAN": {"cell_angstrom": [10.5, 10.5, 30.0], "elements": "Si O Si O O O O O O Si O O Si O O O Si O O O Si O O O Si O O O O O Si O Si Si Si Si Si Si O O O O O Si Si O O O Si O O Si O Si Si O O Si O Si O O O O Si O O O O O Si O O O O Hf O O O O Hf O O Hf O Hf Hf O O O O O Hf O Hf O Hf O Hf Hf Hf O Hf O Hf O Hf O Hf O O Hf O O Hf O Hf O O O O O O Hf Hf Hf Hf O O O O Hf O O O O O O O O O Hf O O O Mo O O Mo Mo O Mo O O O O O O Ge O O O O O O O Ge Mo O O Mo O O O", "tags": "110101100111101110000000111110101111000111001001001010011001101110010001122221121222121211112112111212122211222112112211121112211222222211112212111111111111111111111111111111", "positions_angstrom": [[9.161, 3.582, 12.432], [8.939, 1.986, 12.304], [9.562, 9.841, 6.302], [10.234, 8.084, 11.934], [8.583, 8.67, 5.694], [0.144, 3.92, 11.868], [1.846, 1.82, 11.717], [3.155, 3.699, 7.857], [9.185, 4.072, 5.597], [3.768, 5.59, 11.241], [2.477, 0.267, 9.665], [0.255, 10.322, 10.904], [7.741, 7.604, 9.442], [2.905, 9.26, 7.59], [3.938, 8.637, 9.997], [6.1, 3.707, 9.754], [2.668, 9.225, 9.172], [1.441, 1.63, 7.293], [7.373, 2.01, 5.776], [2.531, 6.176, 7.307], [7.741, 3.559, 6.228], [5.068, 5.57, 7.587], [2.299, 7.861, 5.366], [6.284, 1.317, 8.048], [1.802, 0.325, 11.149], [1.349, 3.178, 9.619], [9.237, 8.231, 9.614], [5.39, 5.403, 11.481], [7.6, 10.209, 11.926], [8.574, 0.166, 7.319], [6.789, 8.814, 11.97], [7.752, 3.458, 7.884], [3.808, 8.568, 11.631], [6.909, 2.538, 8.961], [6.736, 4.901, 10.686], [7.57, 1.306, 11.77], [7.122, 0.737, 6.792], [2.515, 6.272, 5.689], [0.587, 4.054, 7.312], [10.178, 6.732, 13.965], [6.311, 1.804, 12.721], [3.506, 5.713, 9.658], [2.121, 0.061, 5.388], [1.067, 1.28, 5.724], [9.33, 8.035, 13.278], [4.037, 5.784, 5.212], [10.129, 0.573, 5.389], [1.344, 8.363, 9.656], [3.575, 5.255, 8.141], [0.416, 9.106, 6.814], [7.923, 4.353, 11.684], [7.108, 8.424, 6.393], [2.706, 0.628, 16.491], [5.492, 5.781, 6.026], [1.964, 9.177, 6.264], [6.723, 8.318, 10.451], [5.221, 8.9, 12.394], [1.657, 3.068, 8.029], [7.347, 8.009, 7.952], [1.545, 3.344, 11.232], [7.509, 6.021, 9.774], [6.373, 9.893, 6.233], [3.382, 7.012, 11.969], [2.766, 4.359, 11.667], [10.492, 8.753, 10.493], [0.985, 2.749, 5.015], [1.237, 5.369, 5.141], [7.543, 1.706, 10.2], [6.233, 7.219, 5.76], [6.572, 4.59, 5.7], [0.334, 4.105, 5.712], [7.762, 7.853, 12.876], [3.531, 4.742, 18.225], [2.567, 8.771, 23.249], [0.804, 3.838, 25.064], [4.316, 7.657, 23.536], [6.061, 6.251, 23.05], [6.294, 9.904, 20.367], [7.822, 7.537, 21.411], [7.82, 1.031, 25.001], [4.892, 8.505, 19.619], [4.312, 3.842, 25.063], [0.81, 1.028, 25.007], [4.309, 2.406, 23.538], [7.39, 1.372, 19.074], [0.816, 7.654, 23.543], [9.294, 6.437, 20.957], [7.808, 3.84, 25.06], [1.022, 3.302, 16.684], [7.722, 4.967, 20.889], [9.392, 7.722, 19.168], [9.443, 5.176, 19.106], [9.558, 4.99, 24.637], [5.847, 3.604, 19.566], [5.794, 5.661, 20.97], [2.554, 0.994, 23.052], [4.439, 10.48, 17.032], [6.528, 3.026, 15.309], [5.441, 1.256, 19.884], [2.558, 4.989, 24.638], [2.486, 6.421, 20.938], [6.06, 3.522, 23.242], [8.029, 10.005, 19.197], [4.308, 6.281, 25.004], [0.806, 2.404, 23.535], [4.322, 9.089, 25.064], [5.171, 3.783, 17.536], [7.945, 7.05, 17.176], [6.061, 4.991, 24.632], [7.815, 9.09, 25.062], [6.066, 8.774, 23.241], [3.16, 6.498, 17.478], [0.787, 2.245, 21.469], [9.559, 6.25, 23.057], [2.629, 3.136, 20.931], [8.966, 10.15, 17.34], [9.569, 10.242, 24.633], [9.569, 8.772, 23.249], [3.76, 3.195, 16.081], [4.41, 7.474, 21.374], [0.706, 7.254, 21.38], [0.82, 9.087, 25.07], [5.824, 6.726, 19.272], [0.789, 3.844, 18.626], [7.935, 3.508, 19.456], [7.811, 2.406, 23.531], [6.068, 10.239, 24.633], [5.129, 5.989, 16.701], [1.042, 5.959, 17.999], [6.063, 0.997, 23.05], [7.807, 6.283, 25.01], [7.816, 7.657, 23.537], [4.312, 1.031, 25.006], [2.557, 3.518, 23.252], [9.564, 0.997, 23.046], [2.552, 6.246, 23.054], [9.539, 10.471, 20.365], [4.275, 8.319, 17.258], [4.301, 2.11, 21.303], [2.046, 2.512, 14.147], [0.81, 6.279, 25.014], [2.567, 10.24, 24.638], [2.984, 7.44, 19.262], [9.558, 3.524, 23.244], [7.213, 5.566, 15.069], [9.259, 0.618, 15.846], [9.658, 9.04, 14.498], [1.814, 8.907, 14.449], [0.855, 7.682, 15.055], [9.778, 6.612, 17.791], [6.269, 8.218, 15.318], [2.238, 2.299, 15.796], [8.89, 2.237, 16.374], [9.016, 3.864, 14.052], [7.895, 0.563, 14.583], [6.405, 9.085, 17.976], [4.12, 10.344, 19.126], [5.236, 0.504, 15.277], [9.707, 1.559, 21.027], [2.201, 2.578, 19.146], [9.829, 2.632, 19.36], [3.923, 4.857, 21.106], [2.685, 9.712, 12.01], [9.445, 5.179, 16.519], [1.408, 4.773, 20.417], [5.081, 1.761, 17.877], [6.386, 1.487, 14.465], [6.223, 7.512, 16.828], [8.157, 2.384, 21.327], [7.284, 4.103, 17.483], [8.066, 4.239, 15.626], [10.588, 7.944, 16.749], [0.419, 0.835, 15.438], [2.11, 6.552, 15.684]]}, "run_times": ["melt and quench of 2 cells with the learned potential PET-MAD, 64 runs (174 atoms): 3,781 to 7,024 s each on 4 vCPUs (AMD EPYC, Intel Xeon).", "r²SCAN relaxation, 128 runs (174 atoms): 132 to 1,080 s each on 16 vCPUs (AMD EPYC, Intel Xeon).", "HSE06 single point, 3 runs (174 atoms): 662 to 1,084 s each on 16 vCPUs (AMD EPYC, Intel Xeon)."]}